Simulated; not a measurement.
{"material": "amorphous SiO₂/largely crystalline HfO₂ with an oxide layer of 50% Ac and 50% Hg", "family": "dipole layers between amorphous silica and largely crystalline hafnia", "design": {"dopant": "Hg", "codopant": "Ac", "share": 50}, "added_cations_1e14_per_cm2": {"Ac": 3.63, "Hg": 3.63}, "method": "Learned potentials made this structure. NEP89 quenched the two films, and PET-MAD relaxed them, and then, with every mass set to 25 u, melted the middle of the stack at 5000 K, held it at 3200 K for 4.5 ps, cooled it to 1400 K in 9 ps and then to 100 K, and relaxed it. r²SCAN at 500 eV (PAW, Γ point, dipole correction) then relaxed it for up to 12 steps, towards 0.12 eV/Å. Atoms tagged 0 stayed where the potentials put them, and those tagged 2 moved as one body. The undoped stacks' and crystalline oxides' values were calculated beforehand in the DFT code, with the same PAW files. A threshold shift is the vacuum step of a blank, which is the same stack with a layer of HfO₂, less this stack's.", "check_against_measurements": "This method missed its check: for six elements, differences between mean shifts were 0.32 V off, where 0.25 was allowed and predicting no change gives 0.44. That supports a large change's direction, and not its size. The other quantities are unchecked. No measured shift was compared for Ac. No measured shift was compared for Hg.", "limits": "There is no silicon channel, gate metal or fixed charge, and the layer was put at the interface by hand. The potentials have no explicit long-range electrostatics. PET-MAD's energies favour large dipoles more than r²SCAN's do, so it probably exaggerates differences between layers. The slab's free faces can set its gap. The melt's height is fixed by an assumed volume for each oxide, which the added thickness mostly repeats.", "note": "This is one small glass. Its step scatters from glass to glass by 0.6 to 1.2 V, depending on the layer, so only the mean of many is a prediction. A state's shares are as the DFT code divides it among the atoms, and another division would give other shares.", "zero_of_the_shifts": "The blank only adds HfO₂ to HfO₂, which should shift nothing, yet its vacuum step lies 0.26 ± 0.05 V from that of the stack with no layer, for an unknown cause. So the zero of these shifts is unsure by about that much, and those from the blank were mostly more negative than the measured ones.", "left_out_of_the_mean_because": "the gap was under 0.2 eV", "r2SCAN": {"vacuum_step_hafnia_less_silica_eV": -0.75, "slab_gap_eV": 0.033, "highest_filled_state_shares": {"O": 0.88, "Si": 0.0, "Hf": 0.03, "Hg": 0.08, "Ac": 0.01}, "lowest_empty_state_shares": {"O": 0.74, "Si": 0.01, "Hf": 0.01, "Hg": 0.23, "Ac": 0.02}, "threshold_shift_V": -0.266, "largest_force_left_eV_per_angstrom": 0.085, "dopants": {"Ac": {"effective_coordination_number": 6.31, "oxygen_bond_angstrom": 2.558, "share_of_its_oxygens_on_Si": 0.5, "share_of_its_oxygens_on_Hf": 0.5}, "Hg": {"effective_coordination_number": 4.26, "oxygen_bond_angstrom": 2.39, "share_of_its_oxygens_on_Si": 0.83, "share_of_its_oxygens_on_Hf": 0.11}}, "Si_O_Si_bridges": 42, "oxygens_on_one_Si": 12, "O_O_bonds": 0}, "structure_from_the_learned_potentials": {"cell_angstrom": [10.5, 10.5, 30.0], "elements": "O Si O O O Si Si Si Si O O Si O O O O Si O O O O O O Si O Si O O O O O Si O O O O Si O O Si O O Si O Si Si O O O Si Si Si Si O Si Si O Si O O O Si Si O O O O O O O O O O Hf O O O Hf Hf Hf O O O Hf O O O O Hf Hf Hf Hf O Hf Hf O O O O O Hf Hf O O O Hf Hf Hf O O O O O O O Hf O O O O O O O Hf O O Hf Hf Hf O O Hf O O O O Hf O O O O O O Hf O Hg Ac Ac Hg O O O O Ac O Hg O O Hg O O Ac", "tags": "100111011111110000011000110101110111101010111000010100011101000001110001222211122121211111112122112221212221222211121112211212122111221122112212111111111111111111", "positions_angstrom": [[4.556, 10.379, 12.771], [4.524, 10.298, 6.093], [1.972, 4.996, 6.639], [3.496, 10.451, 10.241], [8.684, 2.618, 17.118], [7.571, 3.466, 16.294], [3.104, 3.962, 7.209], [6.942, 10.064, 15.392], [5.946, 9.551, 12.602], [0.759, 8.227, 10.72], [8.14, 6.673, 12.727], [1.807, 7.435, 11.691], [2.154, 0.75, 12.397], [7.325, 2.344, 10.165], [4.598, 0.019, 7.731], [3.506, 0.895, 5.43], [0.924, 6.164, 7.104], [7.426, 4.479, 6.486], [9.435, 8.549, 8.803], [5.641, 0.193, 16.021], [6.868, 0.048, 11.71], [1.912, 10.171, 7.034], [0.801, 6.593, 8.673], [9.848, 1.529, 6.437], [2.371, 6.143, 10.871], [8.124, 6.249, 11.218], [3.828, 8.836, 5.869], [8.617, 1.816, 12.41], [4.62, 3.964, 6.542], [5.981, 3.305, 16.836], [4.764, 6.382, 10.024], [10.334, 7.461, 9.641], [3.237, 8.404, 8.387], [7.803, 3.181, 14.674], [7.258, 7.178, 10.195], [5.621, 8.116, 11.941], [3.202, 10.17, 11.856], [7.57, 10.186, 7.686], [5.317, 1.31, 20.673], [2.565, 8.672, 6.913], [1.206, 6.988, 13.113], [9.697, 3.078, 6.844], [8.713, 1.953, 14.048], [5.582, 6.048, 15.543], [5.734, 7.596, 10.407], [2.15, 1.126, 6.313], [9.974, 0.565, 7.75], [9.91, 5.659, 6.72], [6.497, 2.114, 7.073], [3.587, 5.27, 10.17], [7.138, 0.727, 6.502], [7.912, 1.134, 11.104], [8.919, 4.444, 7.192], [8.658, 4.427, 8.81], [4.135, 9.626, 9.016], [7.357, 3.912, 9.704], [5.482, 8.897, 9.499], [0.871, 6.965, 14.723], [6.092, 4.233, 8.688], [2.89, 8.594, 12.003], [2.488, 2.455, 7.208], [8.942, 10.105, 8.568], [6.124, 3.7, 7.145], [1.508, 7.546, 6.43], [8.492, 1.073, 5.658], [7.466, 4.756, 11.062], [8.825, 0.27, 10.06], [9.57, 6.343, 10.506], [3.309, 4.565, 8.674], [6.03, 0.002, 5.557], [0.724, 1.404, 5.58], [4.033, 4.155, 11.237], [3.644, 2.694, 22.752], [5.394, 3.811, 23.034], [0.147, 5.221, 22.552], [5.388, 5.182, 24.503], [2.102, 6.495, 19.977], [7.13, 0.254, 20.482], [7.196, 5.485, 20.493], [7.147, 1.228, 24.143], [7.145, 10.471, 22.561], [7.123, 1.654, 18.992], [1.893, 10.432, 24.515], [5.447, 2.778, 19.22], [7.142, 7.945, 22.744], [5.385, 9.323, 20.969], [1.858, 9.369, 20.901], [0.078, 1.533, 18.777], [5.848, 5.483, 17.455], [3.572, 0.174, 20.413], [0.242, 5.608, 20.235], [1.728, 2.734, 19.064], [3.632, 5.222, 22.552], [8.881, 2.767, 19.209], [8.898, 3.81, 23.037], [8.891, 5.184, 24.504], [1.856, 1.319, 20.524], [4.295, 4.505, 18.655], [8.9, 10.432, 24.513], [5.395, 10.432, 24.517], [5.392, 9.062, 23.044], [3.705, 5.4, 20.408], [3.641, 10.47, 22.56], [5.371, 6.619, 20.574], [0.147, 2.695, 22.754], [3.638, 6.473, 24.137], [1.895, 3.812, 23.04], [0.167, 0.074, 20.38], [0.146, 10.472, 22.556], [0.14, 7.946, 22.747], [5.398, 2.375, 24.563], [1.887, 7.625, 24.567], [8.798, 4.059, 20.886], [5.39, 4.005, 20.931], [3.664, 1.804, 18.749], [3.646, 1.225, 24.143], [7.072, 4.216, 18.967], [10.362, 6.818, 18.628], [8.893, 6.617, 20.662], [1.897, 2.374, 24.57], [5.392, 7.622, 24.565], [10.289, 9.436, 18.684], [8.942, 1.291, 20.668], [7.139, 6.475, 24.133], [0.103, 4.078, 18.984], [7.137, 5.221, 22.548], [5.473, 8.204, 19.229], [8.892, 9.063, 23.04], [0.146, 1.223, 24.144], [2.064, 4.041, 20.747], [2.152, 6.788, 15.676], [8.85, 8.059, 19.204], [7.148, 2.696, 22.75], [8.888, 7.624, 24.564], [7.107, 6.811, 18.655], [3.87, 9.435, 18.865], [1.89, 9.063, 23.04], [3.64, 7.945, 22.753], [10.405, 8.187, 15.209], [7.779, 5.068, 16.533], [1.891, 5.183, 24.514], [8.896, 2.375, 24.57], [8.934, 9.255, 20.905], [0.14, 6.476, 24.137], [1.878, 2.845, 17.03], [2.928, 2.618, 11.953], [10.128, 0.174, 16.397], [3.54, 1.282, 16.013], [0.79, 4.085, 15.851], [7.149, 9.355, 19.014], [4.513, 7.012, 17.924], [8.013, 0.635, 14.746], [3.268, 3.048, 14.323], [2.072, 7.973, 17.76], [10.372, 5.632, 14.894], [0.605, 2.766, 10.05], [10.204, 1.918, 14.621], [6.58, 9.156, 14.041], [4.307, 4.683, 14.764], [1.914, 10.173, 16.548], [7.89, 9.099, 16.279], [8.122, 6.926, 14.98]]}, "structure_after_r2SCAN": {"cell_angstrom": [10.5, 10.5, 30.0], "elements": "O Si O O O Si Si Si Si O O Si O O O O Si O O O O O O Si O Si O O O O O Si O O O O Si O O Si O O Si O Si Si O O O Si Si Si Si O Si Si O Si O O O Si Si O O O O O O O O O O Hf O O O Hf Hf Hf O O O Hf O O O O Hf Hf Hf Hf O Hf Hf O O O O O Hf Hf O O O Hf Hf Hf O O O O O O O Hf O O O O O O O Hf O O Hf Hf Hf O O Hf O O O O Hf O O O O O O Hf O Hg Ac Ac Hg O O O O Ac O Hg O O Hg O O Ac", "tags": "100111011111110000011000110101110111101010111000010100011101000001110001222211122121211111112122112221212221222211121112211212122111221122112212111111111111111111", "positions_angstrom": [[4.559, 10.386, 12.816], [4.524, 10.298, 6.093], [1.972, 4.996, 6.639], [3.536, 10.466, 10.253], [8.718, 2.611, 16.765], [7.521, 3.385, 15.992], [3.104, 3.962, 7.209], [7.261, 10.136, 15.225], [5.97, 9.584, 12.584], [0.769, 8.25, 10.688], [8.143, 6.753, 12.649], [1.85, 7.457, 11.611], [2.15, 0.758, 12.386], [7.28, 2.332, 10.065], [4.598, 0.019, 7.731], [3.506, 0.895, 5.43], [0.924, 6.164, 7.104], [7.426, 4.479, 6.486], [9.435, 8.549, 8.803], [6.056, 0.41, 15.869], [6.829, 0.132, 11.691], [1.912, 10.171, 7.034], [0.801, 6.593, 8.673], [9.848, 1.529, 6.437], [2.413, 6.188, 10.771], [8.131, 6.256, 11.17], [3.828, 8.836, 5.869], [8.713, 1.898, 12.177], [4.62, 3.964, 6.542], [5.949, 3.242, 16.554], [4.82, 6.368, 10.012], [10.337, 7.472, 9.626], [3.237, 8.404, 8.387], [7.676, 3.043, 14.386], [7.278, 7.175, 10.133], [5.635, 8.166, 11.892], [3.223, 10.19, 11.857], [7.57, 10.186, 7.686], [5.414, 1.308, 20.314], [2.565, 8.672, 6.913], [1.265, 6.898, 12.984], [9.697, 3.078, 6.844], [8.799, 2.014, 13.799], [5.579, 6.11, 15.263], [5.763, 7.611, 10.371], [2.15, 1.126, 6.313], [9.974, 0.565, 7.75], [9.91, 5.659, 6.72], [6.497, 2.114, 7.073], [3.622, 5.286, 10.131], [7.138, 0.727, 6.502], [7.886, 1.147, 11.009], [8.919, 4.444, 7.192], [8.658, 4.427, 8.81], [4.135, 9.626, 9.016], [7.347, 3.911, 9.689], [5.495, 8.898, 9.457], [0.976, 6.802, 14.58], [6.092, 4.233, 8.688], [2.906, 8.616, 11.989], [2.488, 2.455, 7.208], [8.942, 10.105, 8.568], [6.124, 3.7, 7.145], [1.508, 7.546, 6.43], [8.492, 1.073, 5.658], [7.482, 4.75, 11.048], [8.81, 0.243, 10.047], [9.593, 6.324, 10.48], [3.309, 4.565, 8.674], [6.03, 0.002, 5.557], [0.724, 1.404, 5.58], [4.013, 4.164, 11.223], [3.757, 2.687, 22.354], [5.508, 3.803, 22.636], [0.261, 5.213, 22.154], [5.501, 5.174, 24.105], [2.14, 6.498, 19.672], [7.239, 0.268, 20.108], [7.286, 5.526, 20.122], [7.26, 1.22, 23.745], [7.258, 10.464, 22.163], [7.228, 1.694, 18.665], [2.006, 10.424, 24.117], [5.53, 2.774, 18.884], [7.255, 7.937, 22.346], [5.48, 9.317, 20.575], [1.978, 9.368, 20.479], [0.175, 1.542, 18.425], [5.853, 5.462, 17.177], [3.687, 0.178, 20.024], [0.271, 5.601, 19.846], [1.858, 2.728, 18.701], [3.746, 5.214, 22.154], [8.993, 2.776, 18.848], [9.011, 3.802, 22.639], [9.004, 5.177, 24.106], [1.963, 1.327, 20.157], [4.308, 4.464, 18.303], [9.013, 10.424, 24.115], [5.508, 10.425, 24.119], [5.505, 9.055, 22.646], [3.778, 5.422, 20.042], [3.754, 10.463, 22.162], [5.475, 6.617, 20.179], [0.26, 2.687, 22.356], [3.751, 6.465, 23.739], [2.008, 3.804, 22.642], [0.262, 0.087, 20.009], [0.259, 10.465, 22.158], [0.254, 7.939, 22.349], [5.511, 2.367, 24.165], [2.0, 7.618, 24.169], [8.954, 4.115, 20.461], [5.477, 4.02, 20.55], [3.763, 1.78, 18.375], [3.759, 1.218, 23.745], [7.124, 4.251, 18.605], [10.407, 6.791, 18.228], [8.949, 6.673, 20.248], [2.01, 2.367, 24.172], [5.506, 7.615, 24.167], [10.446, 9.444, 18.302], [9.051, 1.321, 20.311], [7.253, 6.468, 23.735], [0.237, 4.08, 18.551], [7.25, 5.213, 22.15], [5.564, 8.227, 18.851], [9.006, 9.055, 22.642], [0.26, 1.216, 23.746], [2.176, 4.024, 20.356], [2.258, 6.407, 15.47], [8.945, 8.112, 18.77], [7.262, 2.688, 22.352], [9.001, 7.617, 24.166], [7.168, 6.849, 18.193], [4.0, 9.468, 18.454], [2.004, 9.055, 22.642], [3.753, 7.938, 22.355], [10.726, 8.102, 15.184], [7.716, 4.988, 16.17], [2.004, 5.175, 24.116], [9.009, 2.368, 24.172], [9.05, 9.28, 20.491], [0.254, 6.469, 23.739], [1.878, 2.625, 16.628], [2.796, 2.667, 11.892], [10.438, 0.312, 16.11], [3.831, 1.267, 15.754], [0.842, 3.982, 15.546], [7.232, 9.38, 18.649], [4.524, 6.968, 17.645], [8.379, 0.556, 14.425], [3.086, 3.259, 14.128], [2.119, 7.977, 17.465], [10.382, 5.561, 14.691], [0.445, 3.546, 10.486], [10.301, 2.22, 14.295], [6.687, 9.185, 13.98], [4.236, 4.832, 14.519], [2.197, 10.127, 16.147], [8.209, 9.18, 16.118], [8.231, 6.968, 14.907]]}, "run_times": ["melt and quench of 2 cells with the learned potential PET-MAD, 64 runs (162 atoms): 2,187 to 12,971 s each on 4 vCPUs (AMD EPYC, Intel Xeon).", "r²SCAN relaxation, 117 runs (162 atoms): 395 to 4,771 s each on 16 vCPUs (AMD EPYC, Intel Xeon).", "HSE06 single point (162 atoms): 1,364 s on 16 vCPUs (AMD EPYC)."]}